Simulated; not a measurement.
{"formula": "V2Ni8Ir", "space_group": "C2/m", "property": "magnetic ground state among collinear orders", "method": {"name": "r²SCAN", "program": "dft", "known_error": "On metals of V to Ni other than oxides and halides in our tests, it told rightly whether a magnet has a net moment or is an antiferromagnet in 82 of 96, made strong magnets' net moments 14% too large on average, and gave moments to 13 of 22 that have no magnetic order. Its competing phases and elements may have used any of our builds. Put on one zero, their energies agreed within 0.13 meV per atom in nine of ten, but about one magnetic run in fifty ended in another state."}, "notes": ["The values leave out spin–orbit coupling."], "values": {"magnetic_order": "none", "kind_of_order_is_decided_in_this_method": true, "net_moment_μB_per_formula_unit": 0.0}, "structure": {"cell": {"a": 12.797, "b": 3.526, "c": 5.706, "beta": 106.84}, "sites": [["V", "4i", 0.2799, 0, 0.3473], ["Ni", "4i", 0.0932, 0, 0.4514], ["Ni", "4i", 0.181, 0, 0.9066], ["Ni", "4i", 0.3558, 0, 0.7999], ["Ni", "4i", 0.4546, 0, 0.2723], ["Ir", "2a", 0, 0, 0]], "relaxed_in": "r²SCAN", "starting_structure": "a calculated one from the Alexandria database"}, "ground_state": {"method": "r²SCAN", "program": "dft", "energy_above_hull_meV_per_atom": 107}, "notes_on_the_results": {"notes": ["No lower state came from starting with parallel or opposed spins."]}}